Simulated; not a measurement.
{"formula": "K4GaBr7", "space_group": "C2", "property": "refractive index and optical absorption", "method": {"name": "r²SCAN+rVV10 by independent particles, moved to HSE06's gap, without excitons, local fields, phonons or spin–orbit coupling", "program": "dft", "known_error": "In our tests on 54 crystals with direct gaps over 1.2 eV, it missed the refractive index measured below the gap by 3% on average, while Abbe numbers were about a quarter too high, and absorption near the edge was often only half the measured."}, "notes": ["The onsets share the error of HSE06's gap. In our tests on 31 oxides and halides of Zn, Cd, Ga, In, Ge, Sn or Sb, HSE06's gap was nearly always narrower than the measured one, by 0.55 eV on average.", "The remaining notes are on the crystal's structure and ground state.", "The gap of a halide in r²SCAN+rVV10 is typically 25 to 35% too narrow, by our tests."], "caution": "Some of these results are doubtful; see the notes after them.", "values": {"refractive_index_at_long_wavelengths": 1.69, "electronic_permittivity": 2.86, "refractive_index_at_589_nm": 1.73, "refractive_index_at_589_nm_by_polarisation": {"along b": 1.72, "at 32° from a": 1.73, "at 56° from c": 1.73}, "birefringence_at_long_wavelengths": 0.008, "birefringence_at_589_nm": 0.012, "abbe_number": 28, "onset_of_direct_absorption_at_1_per_μm_eV": 4.08, "onset_above_band_gap_eV": 0.13, "onset_of_direct_absorption_at_10_per_μm_eV": 4.41, "direct_absorption_at_589_nm_per_μm": 0, "efficiency_of_an_ideal_solar_cell_0.5_μm_thick_by_direct_absorption_percent": 0.0}, "structure": {"cell": {"a": 14.254, "b": 6.56, "c": 9.858, "beta": 114.35}, "sites": [["K", "4c", 0.1094, 0, 0.7836], ["K", "4c", 0.1426, 0.4882, 0.4888], ["Ga", "2a", 0, 0.5, 0], ["Br", "2a", 0, 0.8535, 0], ["Br", "4c", 0.0855, 0.4977, 0.7892], ["Br", "4c", 0.1269, 0.9851, 0.4705], ["Br", "4c", 0.1463, 0.329, 0.1621]], "relaxed_in": "r²SCAN+rVV10", "starting_structure": "a guess, made by putting other elements into a known structure and scaling its cell"}, "ground_state": {"method": "r²SCAN+rVV10", "program": "dft", "energy_above_hull_meV_per_atom": 79, "magnetic_order": "none"}, "notes_on_the_results": {"notes": ["Every transition is moved up by 0.76 eV, which makes the least direct gap 3.97 eV, as in HSE06. That is also its band gap, to within 0.02 eV.", "The transition across r²SCAN+rVV10's least direct gap, at Γ, is weak: its Kane energy 2|p|²/m is 0.27 eV, as a mean over polarisations. The first transition at that point whose mean Kane energy is 1 eV or more lies 0.20 eV higher.", "Some polarisation reaches 1 per μm at 3.98 eV, and at 4.17 eV all of them do, a spread of 0.19 eV. The first polarisation lies at 27° from a and the last along b, 90° apart.", "Up to 11 eV, the mean ε₂, smoothed by 0.1 eV, has peaks of 0.81 at 4.5 eV, 0.78 at 5.1 eV, 5.6 at 7.5 eV and 3.5 at 10.4 eV.", "Spin–orbit coupling, which is left out, narrows the band gap by 0.07 eV, and may move the onsets by as much."]}, "run_times": {"this_property": ["HSE06 single point with band energies (12 atoms, 15 k-points, bands at 5 k-points): 31 s on 16 vCPUs (Intel Xeon).", "r²SCAN+rVV10 single point with independent-particle optics (12 atoms, 50 k-points, 121 bands, k·p interpolation between the k-points): 1.8 min on 4 vCPUs (Intel Xeon).", "r²SCAN+rVV10 single point with independent-particle optics (12 atoms, 50 k-points, 1 k-point for the optics, 29 empty bands): 77 s on 4 vCPUs (Intel Xeon).", "Together these used 21 vCPU-minutes."]}}